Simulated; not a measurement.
{"material": "amorphous Ti₀.₆Tb₀.₄O₁.₈ on 4H-SiC", "family": "amorphous insulators on GaN and silicon carbide", "design": {"channel": "4H-SiC", "host": "Ti", "guest": "Tb", "share": 0.4, "nitrogen": 0}, "what": "one periodic stack of amorphous Ti₀.₆Tb₀.₄O₁.₈ and 4H-SiC(0001), with two interfaces", "formula": "Tb14Ti21C120H24O75Si120", "method": "Quenched from the melt with the learned potential PET-MAD, and partly relaxed in r²SCAN (our DFT code) with the channel's inner planes held. The barriers use this stack's line-up, HSE06 edges for the channel, and dielectric-dependent PBE0 edges for the vibrating glass. The channel is two mirrored halves, whose backs are capped with hydrogen and face each other across a gap.", "check_against_measurements": {"summary": "Barriers for holes were compared with 18 photoemission values from three groups, mostly of simple oxides on GaN. A change of insulator within one group's values was 0.63 eV off, against 1.03 eV for predicting no change, but among the metal oxides alone it was hardly better than predicting no change. Barriers for electrons failed the same check (1.6 eV off, no better than no change), and oxynitrides, the interface's own dipole and the other properties are unchecked.", "properties": {"barrier for holes": {"bar": "missed, with an error in a change of 0.63 eV, where 0.5 was allowed and predicting no change gives 1.03", "least_change_taken_as_resolved": "0.65 eV"}}, "failed": {"barrier for electrons": "an error in a change of 1.63 eV, against a bar of 0.50 and 1.60 for predicting no change"}}, "caveats": ["The learned potential treated Tb as Y. DFT has Tb with its 4f shell in the core, so the edges leave out any 4f levels.", "The hybrid's gaps of these glasses can miss those of real films by about 2 eV either way. Silica's is 9.9 eV against a measured 8.9 (Afanas'ev and Stesmans, 2000), and MgO's barriers on GaN are 2.3 eV for holes and 0.1 for electrons, against a measured 1.2 and 2.8 (Supardan and colleagues, 2019)."], "caution": "Some of these results are doubtful; see the notes after them.", "quench_ps": 13.8, "barriers_ev": {"electrons": -0.271, "holes": 2.28}, "r2scan_gap_at_one_k_point_ev": 1.394, "largest_force_left_ev_angstrom": 0.079, "structure_from_learned_potential": {"lattice_angstrom": [[9.228, 5.328, 0.0], [-9.228, 5.328, 0.0], [0.0, 0.0, 44.196]], "sites_fractional": [["Si", 0.001, 0.5002, 0.6196], ["Si", 0.1655, 0.834, 0.6208], ["Si", 0.0008, 0.0027, 0.6206], ["Si", 0.1657, 0.3341, 0.6203], ["Si", 0.333, 0.6725, 0.6211], ["Si", 0.3349, 0.1666, 0.6194], ["Si", 0.5022, 0.5024, 0.62], ["Si", 0.6634, 0.8336, 0.6191], ["Si", 0.5, 0.0041, 0.6188], ["Si", 0.6723, 0.3369, 0.6213], ["Si", 0.832, 0.6738, 0.6209], ["Si", 0.8342, 0.1646, 0.6195], ["C", 0.1661, 0.6675, 0.6058], ["C", 0.3321, 0.0001, 0.6052], ["C", 0.1683, 0.1689, 0.6063], ["C", 0.3333, 0.5024, 0.6073], ["C", 0.4988, 0.8362, 0.6054], ["C", 0.5036, 0.335, 0.6065], ["C", 0.666, 0.6685, 0.6051], ["C", 0.833, 0.9988, 0.6056], ["C", 0.67, 0.1707, 0.606], ["C", 0.8341, 0.5049, 0.6073], ["C", 0.9993, 0.8359, 0.6062], ["C", 0.9998, 0.3326, 0.6054], ["Si", 0.1667, 0.6669, 0.5633], ["Si", 0.3327, 0.9997, 0.563], ["Si", 0.1668, 0.1669, 0.5633], ["Si", 0.3331, 0.5004, 0.5637], ["Si", 0.4994, 0.8335, 0.563], ["Si", 0.501, 0.3336, 0.5634], ["Si", 0.6668, 0.667, 0.5629], ["Si", 0.8333, 0.9996, 0.563], ["Si", 0.6674, 0.1678, 0.5631], ["Si", 0.8331, 0.501, 0.5636], ["Si", 0.9996, 0.8337, 0.5635], ["Si", 0.0, 0.333, 0.563], ["C", 0.1667, 0.5, 0.549], ["C", 0.3333, 0.8333, 0.549], ["C", 0.1667, 1.0, 0.549], ["C", 0.3333, 0.3333, 0.549], ["C", 0.5, 0.6667, 0.549], ["C", 0.5, 0.1667, 0.549], ["C", 0.6667, 0.5, 0.549], ["C", 0.8333, 0.8333, 0.549], ["C", 0.6667, 1.0, 0.549], ["C", 0.8333, 0.3333, 0.549], ["C", 0.0, 0.6667, 0.549], ["C", 0.0, 0.1667, 0.549], ["Si", 0.1667, 0.5, 0.5061], ["Si", 0.3333, 0.8333, 0.5061], ["Si", 0.1667, 1.0, 0.5061], ["Si", 0.3333, 0.3333, 0.5061], ["Si", 0.5, 0.6667, 0.5061], ["Si", 0.5, 0.1667, 0.5061], ["Si", 0.6667, 0.5, 0.5061], ["Si", 0.8333, 0.8333, 0.5061], ["Si", 0.6667, 1.0, 0.5061], ["Si", 0.8333, 0.3333, 0.5061], ["Si", 0.0, 0.6667, 0.5061], ["Si", 0.0, 0.1667, 0.5061], ["C", 0.1667, 0.6667, 0.4918], ["C", 0.3333, 0.0, 0.4918], ["C", 0.1667, 0.1667, 0.4918], ["C", 0.3333, 0.5, 0.4918], ["C", 0.5, 0.8333, 0.4918], ["C", 0.5, 0.3333, 0.4918], ["C", 0.6667, 0.6667, 0.4918], ["C", 0.8333, 0.0, 0.4918], ["C", 0.6667, 0.1667, 0.4918], ["C", 0.8333, 0.5, 0.4918], ["C", 0.0, 0.8333, 0.4918], ["C", 0.0, 0.3333, 0.4918], ["Si", 0.1667, 0.6667, 0.4491], ["Si", 0.3333, 0.0, 0.4491], ["Si", 0.1667, 0.1667, 0.4491], ["Si", 0.3333, 0.5, 0.4491], ["Si", 0.5, 0.8333, 0.4491], ["Si", 0.5, 0.3333, 0.4491], ["Si", 0.6667, 0.6667, 0.4491], ["Si", 0.8333, 0.0, 0.4491], ["Si", 0.6667, 0.1667, 0.4491], ["Si", 0.8333, 0.5, 0.4491], ["Si", 0.0, 0.8333, 0.4491], ["Si", 0.0, 0.3333, 0.4491], ["C", 1.0, 0.5, 0.435], ["C", 0.1667, 0.8333, 0.435], ["C", 0.0, 0.0, 0.435], ["C", 0.1667, 0.3333, 0.435], ["C", 0.3333, 0.6667, 0.435], ["C", 0.3333, 0.1667, 0.435], ["C", 0.5, 0.5, 0.435], ["C", 0.6667, 0.8333, 0.435], ["C", 0.5, 1.0, 0.435], ["C", 0.6667, 0.3333, 0.435], ["C", 0.8333, 0.6667, 0.435], ["C", 0.8333, 0.1667, 0.435], ["Si", 1.0, 0.5, 0.3922], ["Si", 0.1667, 0.8333, 0.3922], ["Si", 0.0, 0.0, 0.3922], ["Si", 0.1667, 0.3333, 0.3922], ["Si", 0.3333, 0.6667, 0.3922], ["Si", 0.3333, 0.1667, 0.3922], ["Si", 0.5, 0.5, 0.3922], ["Si", 0.6667, 0.8333, 0.3922], ["Si", 0.5, 1.0, 0.3922], ["Si", 0.6667, 0.3333, 0.3922], ["Si", 0.8333, 0.6667, 0.3922], ["Si", 0.8333, 0.1667, 0.3922], ["C", 0.1667, 0.6667, 0.3779], ["C", 0.3333, 0.0, 0.3779], ["C", 0.1667, 0.1667, 0.3779], ["C", 0.3333, 0.5, 0.3779], ["C", 0.5, 0.8333, 0.3779], ["C", 0.5, 0.3333, 0.3779], ["C", 0.6667, 0.6667, 0.3779], ["C", 0.8333, 0.0, 0.3779], ["C", 0.6667, 0.1667, 0.3779], ["C", 0.8333, 0.5, 0.3779], ["C", 0.0, 0.8333, 0.3779], ["C", 0.0, 0.3333, 0.3779], ["H", 0.1667, 0.6667, 0.3537], ["H", 0.3333, 0.0, 0.3537], ["H", 0.1667, 0.1667, 0.3537], ["H", 0.3333, 0.5, 0.3537], ["H", 0.5, 0.8333, 0.3537], ["H", 0.5, 0.3333, 0.3537], ["H", 0.6667, 0.6667, 0.3537], ["H", 0.8333, 0.0, 0.3537], ["H", 0.6667, 0.1667, 0.3537], ["H", 0.8333, 0.5, 0.3537], ["H", 0.0, 0.8333, 0.3537], ["H", 0.0, 0.3333, 0.3537], ["Si", 0.0034, 0.5067, 0.0001], ["Si", 0.1689, 0.8409, 0.9992], ["Si", 0.0035, 0.0024, 0.9984], ["Si", 0.1707, 0.3384, 0.9985], ["Si", 0.3303, 0.6672, 0.0017], ["Si", 0.3343, 0.1677, 0.0002], ["Si", 0.498, 0.5072, 0.001], ["Si", 0.669, 0.8351, 0.9995], ["Si", 0.5034, 1.0, 0.9985], ["Si", 0.6736, 0.3382, 0.9997], ["Si", 0.833, 0.6658, 0.0003], ["Si", 0.8363, 0.1702, 0.9991], ["C", 0.1667, 0.6731, 0.0146], ["C", 0.3377, 0.0031, 0.0137], ["C", 0.168, 0.1693, 0.0134], ["C", 0.3318, 0.5017, 0.0155], ["C", 0.5018, 0.8343, 0.0139], ["C", 0.5026, 0.3375, 0.0129], ["C", 0.6684, 0.6693, 0.0144], ["C", 0.8364, 0.0024, 0.0133], ["C", 0.6677, 0.1683, 0.0133], ["C", 0.836, 0.5023, 0.0149], ["C", 0.0002, 0.8354, 0.0136], ["C", 0.0034, 0.3381, 0.0133], ["Si", 0.1662, 0.6679, 0.0571], ["Si", 0.3343, 0.0003, 0.0566], ["Si", 0.1664, 0.167, 0.0565], ["Si", 0.3326, 0.4998, 0.0574], ["Si", 0.5006, 0.8338, 0.0568], ["Si", 0.5005, 0.3339, 0.0565], ["Si", 0.6671, 0.6674, 0.057], ["Si", 0.8341, 0.0003, 0.0564], ["Si", 0.6666, 0.1667, 0.0564], ["Si", 0.8339, 0.5003, 0.0572], ["Si", 0.0, 0.8338, 0.0566], ["Si", 0.0008, 0.3342, 0.0564], ["C", 0.1667, 0.5, 0.0711], ["C", 0.3333, 0.8333, 0.0711], ["C", 0.1667, 1.0, 0.0711], ["C", 0.3333, 0.3333, 0.0711], ["C", 0.5, 0.6667, 0.0711], ["C", 0.5, 0.1667, 0.0711], ["C", 0.6667, 0.5, 0.0711], ["C", 0.8333, 0.8333, 0.0711], ["C", 0.6667, 1.0, 0.0711], ["C", 0.8333, 0.3333, 0.0711], ["C", 0.0, 0.6667, 0.0711], ["C", 0.0, 0.1667, 0.0711], ["Si", 0.1667, 0.5, 0.1139], ["Si", 0.3333, 0.8333, 0.1139], ["Si", 0.1667, 1.0, 0.1139], ["Si", 0.3333, 0.3333, 0.1139], ["Si", 0.5, 0.6667, 0.1139], ["Si", 0.5, 0.1667, 0.1139], ["Si", 0.6667, 0.5, 0.1139], ["Si", 0.8333, 0.8333, 0.1139], ["Si", 0.6667, 1.0, 0.1139], ["Si", 0.8333, 0.3333, 0.1139], ["Si", 0.0, 0.6667, 0.1139], ["Si", 0.0, 0.1667, 0.1139], ["C", 0.1667, 0.6667, 0.1282], ["C", 0.3333, 0.0, 0.1282], ["C", 0.1667, 0.1667, 0.1282], ["C", 0.3333, 0.5, 0.1282], ["C", 0.5, 0.8333, 0.1282], ["C", 0.5, 0.3333, 0.1282], ["C", 0.6667, 0.6667, 0.1282], ["C", 0.8333, 0.0, 0.1282], ["C", 0.6667, 0.1667, 0.1282], ["C", 0.8333, 0.5, 0.1282], ["C", 0.0, 0.8333, 0.1282], ["C", 0.0, 0.3333, 0.1282], ["Si", 0.1667, 0.6667, 0.1709], ["Si", 0.3333, 0.0, 0.1709], ["Si", 0.1667, 0.1667, 0.1709], ["Si", 0.3333, 0.5, 0.1709], ["Si", 0.5, 0.8333, 0.1709], ["Si", 0.5, 0.3333, 0.1709], ["Si", 0.6667, 0.6667, 0.1709], ["Si", 0.8333, 0.0, 0.1709], ["Si", 0.6667, 0.1667, 0.1709], ["Si", 0.8333, 0.5, 0.1709], ["Si", 0.0, 0.8333, 0.1709], ["Si", 0.0, 0.3333, 0.1709], ["C", 1.0, 0.5, 0.185], ["C", 0.1667, 0.8333, 0.185], ["C", 0.0, 0.0, 0.185], ["C", 0.1667, 0.3333, 0.185], ["C", 0.3333, 0.6667, 0.185], ["C", 0.3333, 0.1667, 0.185], ["C", 0.5, 0.5, 0.185], ["C", 0.6667, 0.8333, 0.185], ["C", 0.5, 1.0, 0.185], ["C", 0.6667, 0.3333, 0.185], ["C", 0.8333, 0.6667, 0.185], ["C", 0.8333, 0.1667, 0.185], ["Si", 1.0, 0.5, 0.2279], ["Si", 0.1667, 0.8333, 0.2279], ["Si", 0.0, 0.0, 0.2279], ["Si", 0.1667, 0.3333, 0.2279], ["Si", 0.3333, 0.6667, 0.2279], ["Si", 0.3333, 0.1667, 0.2279], ["Si", 0.5, 0.5, 0.2279], ["Si", 0.6667, 0.8333, 0.2279], ["Si", 0.5, 1.0, 0.2279], ["Si", 0.6667, 0.3333, 0.2279], ["Si", 0.8333, 0.6667, 0.2279], ["Si", 0.8333, 0.1667, 0.2279], ["C", 0.1667, 0.6667, 0.2421], ["C", 0.3333, 0.0, 0.2421], ["C", 0.1667, 0.1667, 0.2421], ["C", 0.3333, 0.5, 0.2421], ["C", 0.5, 0.8333, 0.2421], ["C", 0.5, 0.3333, 0.2421], ["C", 0.6667, 0.6667, 0.2421], ["C", 0.8333, 0.0, 0.2421], ["C", 0.6667, 0.1667, 0.2421], ["C", 0.8333, 0.5, 0.2421], ["C", 0.0, 0.8333, 0.2421], ["C", 0.0, 0.3333, 0.2421], ["H", 0.1667, 0.6667, 0.2664], ["H", 0.3333, 0.0, 0.2664], ["H", 0.1667, 0.1667, 0.2664], ["H", 0.3333, 0.5, 0.2664], ["H", 0.5, 0.8333, 0.2664], ["H", 0.5, 0.3333, 0.2664], ["H", 0.6667, 0.6667, 0.2664], ["H", 0.8333, 0.0, 0.2664], ["H", 0.6667, 0.1667, 0.2664], ["H", 0.8333, 0.5, 0.2664], ["H", 0.0, 0.8333, 0.2664], ["H", 0.0, 0.3333, 0.2664], ["O", 0.6611, 0.5674, 0.7122], ["O", 0.5694, 0.9914, 0.8935], ["O", 0.2723, 0.8739, 0.7749], ["Ti", 0.6483, 0.6641, 0.6816], ["O", 0.8897, 0.1875, 0.8671], ["O", 0.6485, 0.823, 0.656], ["O", 0.9335, 0.8096, 0.7427], ["O", 0.3346, 0.1651, 0.9627], ["O", 0.5103, 0.0682, 0.7094], ["O", 0.8553, 0.5518, 0.8506], ["Ti", 0.3408, 0.5362, 0.9335], ["Ti", 0.8738, 0.4301, 0.6924], ["O", 0.9741, 0.327, 0.7015], ["O", 0.4604, 0.7542, 0.7784], ["Ti", 0.6645, 0.3865, 0.8239], ["O", 0.8741, 0.3679, 0.9094], ["Tb", 0.2375, 0.0545, 0.8018], ["Tb", 0.0187, 0.832, 0.6913], ["O", 0.3513, 0.1683, 0.6564], ["O", 0.2383, 0.3231, 0.7171], ["O", 0.8026, 0.3791, 0.7346], ["O", 0.3478, 0.1516, 0.7571], ["Tb", 0.1958, 0.7156, 0.9296], ["O", 0.9734, 0.6694, 0.9138], ["Ti", 0.9928, 0.1774, 0.681], ["Ti", 0.8246, 0.9207, 0.7443], ["O", 0.703, 0.8456, 0.7132], ["O", 0.1763, 0.8599, 0.9622], ["O", 0.5454, 0.089, 0.7654], ["Ti", 0.8593, 0.5111, 0.935], ["O", 0.0027, 0.5249, 0.9626], ["O", 0.4513, 0.7396, 0.9194], ["Ti", 0.8855, 0.7268, 0.7801], ["O", 0.8396, 0.1727, 0.9628], ["O", 0.4823, 0.5152, 0.9643], ["Ti", 0.1774, 0.1407, 0.7362], ["O", 0.523, 0.7431, 0.8389], ["O", 0.3883, 0.1897, 0.9054], ["O", 0.3172, 0.8704, 0.8388], ["Ti", 0.2214, 0.0483, 0.9284], ["O", 0.4904, 0.3041, 0.7094], ["Tb", 0.5109, 0.36, 0.9377], ["O", 0.7665, 0.3175, 0.7932], ["Ti", 0.6973, 0.1181, 0.7863], ["O", 0.0176, 0.3389, 0.7879], ["Ti", 0.4434, 0.8245, 0.818], ["O", 0.2822, 0.1205, 0.8475], ["Tb", 0.5131, 0.8667, 0.6896], ["O", 0.4646, 0.4611, 0.7599], ["O", 0.3324, 0.6864, 0.6579], ["Ti", 0.1426, 0.4359, 0.8184], ["O", 0.699, 0.4966, 0.9091], ["O", 0.0136, 0.9999, 0.9608], ["Tb", 0.5923, 0.3286, 0.758], ["O", 0.1571, 0.8339, 0.6569], ["O", 0.3081, 0.6532, 0.9654], ["Ti", 0.7355, 0.5932, 0.8732], ["O", 0.7161, 0.5374, 0.791], ["O", 0.9852, 0.6014, 0.7828], ["O", 0.4121, 0.4547, 0.9071], ["O", 0.7841, 0.9844, 0.9149], ["O", 0.9952, 0.4837, 0.656], ["Ti", 0.2816, 0.7114, 0.7622], ["Tb", 0.5437, 0.5994, 0.801], ["Tb", 0.9895, 0.2335, 0.9274], ["O", 0.2352, 0.6308, 0.8073], ["O", 0.4421, 0.6123, 0.7033], ["O", 0.0201, 0.8373, 0.8091], ["O", 0.6812, 0.3313, 0.6602], ["O", 0.0941, 0.098, 0.7715], ["O", 0.0424, 0.4673, 0.8486], ["O", 0.1469, 0.536, 0.7452], ["Tb", 0.4265, 0.0586, 0.8718], ["O", 0.7508, 0.7937, 0.7808], ["Tb", 0.8479, 0.8295, 0.9314], ["O", 0.8414, 0.1497, 0.6567], ["Tb", 0.2823, 0.2865, 0.8735], ["O", 0.6735, 0.8338, 0.9621], ["O", 0.4994, 0.2701, 0.807], ["Ti", 0.5907, 0.9205, 0.9317], ["O", 0.1773, 0.4887, 0.9135], ["O", 0.6193, 0.0074, 0.8212], ["O", 0.6907, 0.3576, 0.9626], ["O", 0.7857, 0.7792, 0.8794], ["Tb", 0.7178, 0.9503, 0.8667], ["Tb", 0.1971, 0.5245, 0.6937], ["O", 0.5061, 0.0198, 0.6555], ["O", 0.8206, 0.6894, 0.6586], ["Ti", 0.8617, 0.3386, 0.869], ["Ti", 0.3615, 0.9942, 0.7386], ["O", 0.1796, 0.3467, 0.9614], ["O", 0.5885, 0.5004, 0.8454], ["O", 0.9885, 0.0578, 0.7145], ["O", 0.7909, 0.0595, 0.7609], ["O", 0.1169, 0.119, 0.9078], ["O", 0.004, 0.016, 0.6578], ["O", 0.2416, 0.9182, 0.9047], ["O", 0.3347, 0.8004, 0.7244], ["O", 0.825, 0.6541, 0.9631], ["Ti", 0.9549, 0.44, 0.7637], ["Ti", 0.5004, 0.1896, 0.6799], ["O", 0.9915, 0.606, 0.7031], ["O", 0.6684, 0.2685, 0.8561], ["O", 0.5199, 0.5118, 0.6568], ["O", 0.2765, 0.3933, 0.8292], ["Ti", 0.4422, 0.4533, 0.7202], ["Tb", 0.083, 0.6913, 0.8313], ["O", 0.1512, 0.3266, 0.658], ["O", 0.2142, 0.995, 0.7156], ["O", 0.5109, 0.987, 0.9611]]}, "structure_after_r2scan": {"lattice_angstrom": [[9.228, 5.328, 0.0], [-9.228, 5.328, 0.0], [0.0, 0.0, 44.196]], "sites_fractional": [["Si", 0.0014, 0.4978, 0.6199], ["Si", 0.1659, 0.8316, 0.6208], ["Si", 0.0009, 0.0004, 0.6203], ["Si", 0.1655, 0.3317, 0.6201], ["Si", 0.3334, 0.6705, 0.6209], ["Si", 0.3351, 0.1647, 0.6195], ["Si", 0.5018, 0.4996, 0.6198], ["Si", 0.6639, 0.831, 0.6191], ["Si", 0.5003, 0.002, 0.6188], ["Si", 0.6718, 0.334, 0.6211], ["Si", 0.8317, 0.6705, 0.6205], ["Si", 0.8341, 0.1624, 0.6195], ["C", 0.1662, 0.6655, 0.606], ["C", 0.3322, 0.9983, 0.6054], ["C", 0.1686, 0.167, 0.6063], ["C", 0.3333, 0.5004, 0.6073], ["C", 0.4995, 0.8345, 0.6056], ["C", 0.5033, 0.3329, 0.6065], ["C", 0.6658, 0.666, 0.6051], ["C", 0.8329, 0.997, 0.6056], ["C", 0.67, 0.1684, 0.606], ["C", 0.8345, 0.5024, 0.6074], ["C", 0.9996, 0.8337, 0.6063], ["C", 0.9997, 0.3307, 0.6055], ["Si", 0.1667, 0.6665, 0.5634], ["Si", 0.3327, 0.9992, 0.563], ["Si", 0.1669, 0.1666, 0.5633], ["Si", 0.333, 0.5, 0.5637], ["Si", 0.4995, 0.8333, 0.563], ["Si", 0.501, 0.3333, 0.5633], ["Si", 0.6667, 0.6666, 0.5628], ["Si", 0.8332, 0.9992, 0.563], ["Si", 0.6675, 0.1673, 0.5631], ["Si", 0.8332, 0.5005, 0.5636], ["Si", 0.9997, 0.8333, 0.5634], ["Si", 1.0, 0.3327, 0.563], ["C", 0.1667, 0.5, 0.549], ["C", 0.3333, 0.8333, 0.549], ["C", 0.1667, 1.0, 0.549], ["C", 0.3333, 0.3333, 0.549], ["C", 0.5, 0.6667, 0.549], ["C", 0.5, 0.1667, 0.549], ["C", 0.6667, 0.5, 0.549], ["C", 0.8333, 0.8333, 0.549], ["C", 0.6667, 1.0, 0.549], ["C", 0.8333, 0.3333, 0.549], ["C", 0.0, 0.6667, 0.549], ["C", 0.0, 0.1667, 0.549], ["Si", 0.1667, 0.5, 0.5061], ["Si", 0.3333, 0.8333, 0.5061], ["Si", 0.1667, 1.0, 0.5061], ["Si", 0.3333, 0.3333, 0.5061], ["Si", 0.5, 0.6667, 0.5061], ["Si", 0.5, 0.1667, 0.5061], ["Si", 0.6667, 0.5, 0.5061], ["Si", 0.8333, 0.8333, 0.5061], ["Si", 0.6667, 1.0, 0.5061], ["Si", 0.8333, 0.3333, 0.5061], ["Si", 0.0, 0.6667, 0.5061], ["Si", 0.0, 0.1667, 0.5061], ["C", 0.1667, 0.6667, 0.4918], ["C", 0.3333, 0.0, 0.4918], ["C", 0.1667, 0.1667, 0.4918], ["C", 0.3333, 0.5, 0.4918], ["C", 0.5, 0.8333, 0.4918], ["C", 0.5, 0.3333, 0.4918], ["C", 0.6667, 0.6667, 0.4918], ["C", 0.8333, 0.0, 0.4918], ["C", 0.6667, 0.1667, 0.4918], ["C", 0.8333, 0.5, 0.4918], ["C", 0.0, 0.8333, 0.4918], ["C", 0.0, 0.3333, 0.4918], ["Si", 0.1667, 0.6667, 0.4491], ["Si", 0.3333, 0.0, 0.4491], ["Si", 0.1667, 0.1667, 0.4491], ["Si", 0.3333, 0.5, 0.4491], ["Si", 0.5, 0.8333, 0.4491], ["Si", 0.5, 0.3333, 0.4491], ["Si", 0.6667, 0.6667, 0.4491], ["Si", 0.8333, 0.0, 0.4491], ["Si", 0.6667, 0.1667, 0.4491], ["Si", 0.8333, 0.5, 0.4491], ["Si", 0.0, 0.8333, 0.4491], ["Si", 0.0, 0.3333, 0.4491], ["C", 1.0, 0.5, 0.435], ["C", 0.1667, 0.8333, 0.435], ["C", 0.0, 0.0, 0.435], ["C", 0.1667, 0.3333, 0.435], ["C", 0.3333, 0.6667, 0.435], ["C", 0.3333, 0.1667, 0.435], ["C", 0.5, 0.5, 0.435], ["C", 0.6667, 0.8333, 0.435], ["C", 0.5, 1.0, 0.435], ["C", 0.6667, 0.3333, 0.435], ["C", 0.8333, 0.6667, 0.435], ["C", 0.8333, 0.1667, 0.435], ["Si", 1.0, 0.5, 0.3922], ["Si", 0.1667, 0.8333, 0.3922], ["Si", 0.0, 0.0, 0.3922], ["Si", 0.1667, 0.3333, 0.3922], ["Si", 0.3333, 0.6667, 0.3922], ["Si", 0.3333, 0.1667, 0.3922], ["Si", 0.5, 0.5, 0.3922], ["Si", 0.6667, 0.8333, 0.3922], ["Si", 0.5, 1.0, 0.3922], ["Si", 0.6667, 0.3333, 0.3922], ["Si", 0.8333, 0.6667, 0.3922], ["Si", 0.8333, 0.1667, 0.3922], ["C", 0.1667, 0.6667, 0.3779], ["C", 0.3333, 0.0, 0.3779], ["C", 0.1667, 0.1667, 0.3779], ["C", 0.3333, 0.5, 0.3779], ["C", 0.5, 0.8333, 0.3779], ["C", 0.5, 0.3333, 0.3779], ["C", 0.6667, 0.6667, 0.3779], ["C", 0.8333, 0.0, 0.3779], ["C", 0.6667, 0.1667, 0.3779], ["C", 0.8333, 0.5, 0.3779], ["C", 0.0, 0.8333, 0.3779], ["C", 0.0, 0.3333, 0.3779], ["H", 0.1667, 0.6667, 0.3537], ["H", 0.3333, 0.0, 0.3537], ["H", 0.1667, 0.1667, 0.3537], ["H", 0.3333, 0.5, 0.3537], ["H", 0.5, 0.8333, 0.3537], ["H", 0.5, 0.3333, 0.3537], ["H", 0.6667, 0.6667, 0.3537], ["H", 0.8333, 0.0, 0.3537], ["H", 0.6667, 0.1667, 0.3537], ["H", 0.8333, 0.5, 0.3537], ["H", 0.0, 0.8333, 0.3537], ["H", 0.0, 0.3333, 0.3537], ["Si", 0.0004, 0.5033, 0.0005], ["Si", 0.1657, 0.8383, 0.9993], ["Si", 0.9988, 0.0004, 0.9996], ["Si", 0.1679, 0.3343, 0.999], ["Si", 0.3281, 0.6636, 0.0016], ["Si", 0.3312, 0.1638, 0.0004], ["Si", 0.4954, 0.5037, 0.0008], ["Si", 0.667, 0.8322, 0.9999], ["Si", 0.5009, 0.9957, 0.9984], ["Si", 0.6705, 0.3352, 0.9999], ["Si", 0.8301, 0.6626, 0.0007], ["Si", 0.8327, 0.1671, 0.9996], ["C", 0.1648, 0.6708, 0.0144], ["C", 0.3355, 0.9998, 0.0135], ["C", 0.1662, 0.1666, 0.0138], ["C", 0.3299, 0.4989, 0.0154], ["C", 0.4993, 0.8309, 0.0139], ["C", 0.4998, 0.3344, 0.0128], ["C", 0.6657, 0.6661, 0.0144], ["C", 0.8327, 0.0004, 0.0141], ["C", 0.6646, 0.1655, 0.0133], ["C", 0.8335, 0.4995, 0.0151], ["C", 0.9975, 0.8328, 0.0138], ["C", 0.0009, 0.3353, 0.0134], ["Si", 0.1659, 0.6676, 0.057], ["Si", 0.3339, 0.9996, 0.0566], ["Si", 0.1663, 0.1668, 0.0567], ["Si", 0.3324, 0.4994, 0.0574], ["Si", 0.5002, 0.8331, 0.0567], ["Si", 0.4999, 0.3334, 0.0565], ["Si", 0.6665, 0.6668, 0.057], ["Si", 0.8332, 0.9999, 0.0567], ["Si", 0.6659, 0.1661, 0.0564], ["Si", 0.8335, 0.4998, 0.0573], ["Si", 0.9995, 0.8331, 0.0567], ["Si", 0.0004, 0.3338, 0.0565], ["C", 0.1667, 0.5, 0.0711], ["C", 0.3333, 0.8333, 0.0711], ["C", 0.1667, 1.0, 0.0711], ["C", 0.3333, 0.3333, 0.0711], ["C", 0.5, 0.6667, 0.0711], ["C", 0.5, 0.1667, 0.0711], ["C", 0.6667, 0.5, 0.0711], ["C", 0.8333, 0.8333, 0.0711], ["C", 0.6667, 1.0, 0.0711], ["C", 0.8333, 0.3333, 0.0711], ["C", 0.0, 0.6667, 0.0711], ["C", 0.0, 0.1667, 0.0711], ["Si", 0.1667, 0.5, 0.1139], ["Si", 0.3333, 0.8333, 0.1139], ["Si", 0.1667, 1.0, 0.1139], ["Si", 0.3333, 0.3333, 0.1139], ["Si", 0.5, 0.6667, 0.1139], ["Si", 0.5, 0.1667, 0.1139], ["Si", 0.6667, 0.5, 0.1139], ["Si", 0.8333, 0.8333, 0.1139], ["Si", 0.6667, 1.0, 0.1139], ["Si", 0.8333, 0.3333, 0.1139], ["Si", 0.0, 0.6667, 0.1139], ["Si", 0.0, 0.1667, 0.1139], ["C", 0.1667, 0.6667, 0.1282], ["C", 0.3333, 0.0, 0.1282], ["C", 0.1667, 0.1667, 0.1282], ["C", 0.3333, 0.5, 0.1282], ["C", 0.5, 0.8333, 0.1282], ["C", 0.5, 0.3333, 0.1282], ["C", 0.6667, 0.6667, 0.1282], ["C", 0.8333, 0.0, 0.1282], ["C", 0.6667, 0.1667, 0.1282], ["C", 0.8333, 0.5, 0.1282], ["C", 0.0, 0.8333, 0.1282], ["C", 0.0, 0.3333, 0.1282], ["Si", 0.1667, 0.6667, 0.1709], ["Si", 0.3333, 0.0, 0.1709], ["Si", 0.1667, 0.1667, 0.1709], ["Si", 0.3333, 0.5, 0.1709], ["Si", 0.5, 0.8333, 0.1709], ["Si", 0.5, 0.3333, 0.1709], ["Si", 0.6667, 0.6667, 0.1709], ["Si", 0.8333, 0.0, 0.1709], ["Si", 0.6667, 0.1667, 0.1709], ["Si", 0.8333, 0.5, 0.1709], ["Si", 0.0, 0.8333, 0.1709], ["Si", 0.0, 0.3333, 0.1709], ["C", 1.0, 0.5, 0.185], ["C", 0.1667, 0.8333, 0.185], ["C", 0.0, 0.0, 0.185], ["C", 0.1667, 0.3333, 0.185], ["C", 0.3333, 0.6667, 0.185], ["C", 0.3333, 0.1667, 0.185], ["C", 0.5, 0.5, 0.185], ["C", 0.6667, 0.8333, 0.185], ["C", 0.5, 1.0, 0.185], ["C", 0.6667, 0.3333, 0.185], ["C", 0.8333, 0.6667, 0.185], ["C", 0.8333, 0.1667, 0.185], ["Si", 1.0, 0.5, 0.2279], ["Si", 0.1667, 0.8333, 0.2279], ["Si", 0.0, 0.0, 0.2279], ["Si", 0.1667, 0.3333, 0.2279], ["Si", 0.3333, 0.6667, 0.2279], ["Si", 0.3333, 0.1667, 0.2279], ["Si", 0.5, 0.5, 0.2279], ["Si", 0.6667, 0.8333, 0.2279], ["Si", 0.5, 1.0, 0.2279], ["Si", 0.6667, 0.3333, 0.2279], ["Si", 0.8333, 0.6667, 0.2279], ["Si", 0.8333, 0.1667, 0.2279], ["C", 0.1667, 0.6667, 0.2421], ["C", 0.3333, 0.0, 0.2421], ["C", 0.1667, 0.1667, 0.2421], ["C", 0.3333, 0.5, 0.2421], ["C", 0.5, 0.8333, 0.2421], ["C", 0.5, 0.3333, 0.2421], ["C", 0.6667, 0.6667, 0.2421], ["C", 0.8333, 0.0, 0.2421], ["C", 0.6667, 0.1667, 0.2421], ["C", 0.8333, 0.5, 0.2421], ["C", 0.0, 0.8333, 0.2421], ["C", 0.0, 0.3333, 0.2421], ["H", 0.1667, 0.6667, 0.2664], ["H", 0.3333, 0.0, 0.2664], ["H", 0.1667, 0.1667, 0.2664], ["H", 0.3333, 0.5, 0.2664], ["H", 0.5, 0.8333, 0.2664], ["H", 0.5, 0.3333, 0.2664], ["H", 0.6667, 0.6667, 0.2664], ["H", 0.8333, 0.0, 0.2664], ["H", 0.6667, 0.1667, 0.2664], ["H", 0.8333, 0.5, 0.2664], ["H", 0.0, 0.8333, 0.2664], ["H", 0.0, 0.3333, 0.2664], ["O", 0.6611, 0.5619, 0.712], ["O", 0.569, 0.9775, 0.8937], ["O", 0.2642, 0.8571, 0.7747], ["Ti", 0.647, 0.6561, 0.681], ["O", 0.9032, 0.1825, 0.8709], ["O", 0.6505, 0.818, 0.6561], ["O", 0.9335, 0.7997, 0.7417], ["O", 0.3302, 0.1564, 0.9628], ["O", 0.5059, 0.0601, 0.7099], ["O", 0.8644, 0.5394, 0.8515], ["Ti", 0.3331, 0.5232, 0.9336], ["Ti", 0.874, 0.4219, 0.692], ["O", 0.9759, 0.32, 0.7022], ["O", 0.464, 0.7478, 0.7785], ["Ti", 0.6671, 0.373, 0.8243], ["O", 0.8708, 0.3634, 0.9101], ["Tb", 0.2332, 0.0401, 0.8016], ["Tb", 0.0153, 0.8268, 0.6904], ["O", 0.3516, 0.1655, 0.6566], ["O", 0.2404, 0.3141, 0.7173], ["O", 0.7988, 0.3611, 0.7338], ["O", 0.3459, 0.1406, 0.7571], ["Tb", 0.1879, 0.7005, 0.93], ["O", 0.9657, 0.6654, 0.9142], ["Ti", 0.9927, 0.1704, 0.6806], ["Ti", 0.8257, 0.9106, 0.744], ["O", 0.7021, 0.8372, 0.7134], ["O", 0.1697, 0.8558, 0.9619], ["O", 0.5375, 0.0706, 0.7666], ["Ti", 0.8518, 0.5053, 0.936], ["O", 0.9973, 0.5206, 0.9629], ["O", 0.453, 0.7241, 0.9196], ["Ti", 0.8854, 0.7107, 0.7786], ["O", 0.8322, 0.1682, 0.9632], ["O", 0.478, 0.5076, 0.9639], ["Ti", 0.177, 0.1322, 0.7364], ["O", 0.5267, 0.7307, 0.8392], ["O", 0.3817, 0.1731, 0.9049], ["O", 0.3182, 0.853, 0.8385], ["Ti", 0.2247, 0.0285, 0.9292], ["O", 0.4925, 0.2971, 0.7095], ["Tb", 0.5034, 0.3493, 0.9371], ["O", 0.7632, 0.3021, 0.7927], ["Ti", 0.6939, 0.1041, 0.7865], ["O", 0.0138, 0.323, 0.7864], ["Ti", 0.448, 0.8119, 0.8182], ["O", 0.2682, 0.0935, 0.848], ["Tb", 0.5134, 0.861, 0.6893], ["O", 0.4649, 0.4499, 0.7601], ["O", 0.3357, 0.6836, 0.6578], ["Ti", 0.1406, 0.4163, 0.8171], ["O", 0.6927, 0.49, 0.9088], ["O", 0.0022, 0.0003, 0.9625], ["Tb", 0.5902, 0.3138, 0.7584], ["O", 0.1589, 0.8296, 0.6571], ["O", 0.3039, 0.6449, 0.9655], ["Ti", 0.7473, 0.5887, 0.8733], ["O", 0.7182, 0.5227, 0.7903], ["O", 0.9876, 0.5866, 0.7809], ["O", 0.3868, 0.4262, 0.907], ["O", 0.7828, 0.9749, 0.9157], ["O", 0.9985, 0.4812, 0.6565], ["Ti", 0.2821, 0.6997, 0.7622], ["Tb", 0.5514, 0.5907, 0.8009], ["Tb", 0.9824, 0.2167, 0.9287], ["O", 0.2394, 0.612, 0.8063], ["O", 0.442, 0.6039, 0.7035], ["O", 0.0146, 0.8195, 0.808], ["O", 0.6799, 0.3263, 0.6601], ["O", 0.0898, 0.0854, 0.7714], ["O", 0.0443, 0.4507, 0.8474], ["O", 0.1516, 0.5245, 0.7445], ["Tb", 0.4277, 0.0454, 0.8713], ["O", 0.752, 0.7794, 0.7802], ["Tb", 0.8589, 0.8278, 0.9315], ["O", 0.8422, 0.1485, 0.6569], ["Tb", 0.2522, 0.2501, 0.8746], ["O", 0.6726, 0.829, 0.9627], ["O", 0.4987, 0.2548, 0.8086], ["Ti", 0.587, 0.906, 0.9325], ["O", 0.1691, 0.4829, 0.9143], ["O", 0.6226, 0.9965, 0.822], ["O", 0.6869, 0.3534, 0.9627], ["O", 0.7928, 0.7737, 0.8789], ["Tb", 0.7233, 0.9431, 0.8675], ["Tb", 0.1995, 0.5174, 0.693], ["O", 0.5072, 0.0173, 0.6556], ["O", 0.8196, 0.6832, 0.6582], ["Ti", 0.8683, 0.3318, 0.8702], ["Ti", 0.3565, 0.9805, 0.7384], ["O", 0.1748, 0.3384, 0.9617], ["O", 0.6021, 0.4963, 0.8448], ["O", 0.9874, 0.0502, 0.7145], ["O", 0.7891, 0.0456, 0.7616], ["O", 0.1019, 0.0778, 0.909], ["O", 0.0039, 0.0123, 0.6576], ["O", 0.2514, 0.9033, 0.9049], ["O", 0.3349, 0.7895, 0.7245], ["O", 0.8213, 0.6482, 0.9635], ["Ti", 0.9577, 0.4254, 0.7612], ["Ti", 0.4996, 0.1826, 0.6795], ["O", 0.985, 0.5962, 0.7044], ["O", 0.676, 0.2571, 0.8562], ["O", 0.5177, 0.505, 0.6567], ["O", 0.2598, 0.3581, 0.8293], ["Ti", 0.444, 0.4454, 0.7202], ["Tb", 0.0855, 0.6749, 0.8292], ["O", 0.1508, 0.3218, 0.6581], ["O", 0.2105, 0.9847, 0.7161], ["O", 0.5055, 0.9766, 0.961]]}, "definitions": "The barrier for holes is the channel's valence edge less the insulator's, and that for electrons is the insulator's conduction edge less the channel's. By our own rule, the glass's valence edge passes over one filled level for every 20 anions, which in oxides usually puts it 0.2 to 0.7 eV under the highest, and with nitrogen can put it further. Its conduction edge passes over up to as many empty levels that are spread over fewer than ten atoms.", "notes_on_the_results": {"known_limit": "Against 12 measured cases on GaN and SiC, ten of this method's conduction edges were within about 0.8 eV, as often high as low. MgO's was about 3 eV too low, and that of an oxide of Al and Ti 1.5 eV too high. So a change in the barrier for electrons between insulators was no better than predicting none. Where our DFT code holds a lanthanide's 4f shell in the core, it uses pslibrary's PAW files with an added f projector. That projector was set by agreement with VASP, so a repeat in VASP isn't wholly independent. "}, "run_times": ["r²SCAN and HSE06 on the channel's crystal in our DFT code (8 atoms): 8 s on 16 vCPUs (Intel Xeon).", "melt, quench and vibrations of the glass with PET-MAD, 6 runs (98 atoms): 2,085 to 2,365 s each on 4 vCPUs (AMD EPYC).", "r²SCAN relaxation of the glass in our DFT code, 6 runs (98 atoms): 110 to 521 s each on 16 vCPUs (AMD EPYC, Intel Xeon).", "levels of the glass in our DFT code, once with HSE06 and twice with dielectric-dependent PBE0, 6 runs (98 atoms): 219 to 518 s each on 16 vCPUs (AMD EPYC, Intel Xeon).", "melt and quench of the insulator on the channel with PET-MAD, 10 runs (278 atoms): 1,041 to 1,723 s each on 16 vCPUs (AMD EPYC, Intel Xeon).", "r²SCAN relaxation of the stack in our DFT code, 10 runs (374 atoms): 182 to 368 s each on 16 vCPUs (AMD EPYC, Intel Xeon)."]}